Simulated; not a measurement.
{"formula": "MoNi6Zn", "space_group": "P4/mmm", "property": "relaxed structure and formation energy", "method": {"name": "r²SCAN", "program": "dft", "known_error": "On alloys and other crystals with few anions or none in our tests, it missed measured formation enthalpies by 0.05 eV per atom and volumes by 1.5% on average. Its competing phases and elements may have used one too. Put on one zero, their energies agreed within 0.13 meV per atom in nine of ten, but about one magnetic run in fifty ended in another state."}, "notes": ["A learned potential took the relaxation's first steps, and DFT finished it. No distortion of lower symmetry was looked for, except any that an order of spins or orbitals brings, so the crystal may be unstable against one.", "The hull is built from a list of measured and predicted phases of these elements, in the same method. Most of those were relaxed by a learned potential and then loosely by DFT, which in a few left the potential's cell as it was.", "In our tests the cohesive energies of 22 transition metals missed by 0.4 eV per atom on average, and a compound carries its elements' errors in proportion.", "The states at the Fermi level are averaged over about 0.1 eV.", "A label such as Ni1 counts that element's sites, in the structure's order.", "The formation energy is relative to bcc Mo, ferromagnetic fcc Ni and hcp Zn.", "Our list of phases has no other structure of this formula, so none was compared."], "values": {"formation_energy_eV_per_atom": -0.106, "energy_above_hull_meV_per_atom": 0, "cohesive_energy_eV_per_atom": 4.48, "band_gap_eV": 0.0, "states_at_fermi_level_per_eV_per_atom": 0.25, "unenhanced_sommerfeld_coefficient_mJ_per_K2_per_mol_of_atoms": 0.59, "density_g_per_cm3": 9.48, "volume_Å3_per_atom": 11.24, "magnetic_order": "none", "dimensions_of_bonding": 3, "is_polar": false, "nearest_neighbours_Å": {"Mo–Ni": 2.5, "Ni–Ni": 2.5, "Ni–Zn": 2.52}, "neighbours": {"Mo": "12 Ni (8 at 2.50 and 4 at 2.52 Å) [cuboctahedron]", "Ni1": "8 Ni at 2.50 Å and 4 Mo at 2.52 Å [cuboctahedron]", "Ni2": "8 Ni at 2.52 Å and 4 Zn at 2.52 Å [cuboctahedron]", "Ni3": "2 Mo at 2.50 Å, 8 Ni (2 at 2.50 and 6 at 2.52 Å) and 2 Zn at 2.52 Å [cuboctahedron]", "Zn": "12 Ni at 2.52 Å [cuboctahedron]"}, "shortest_distances_of_other_pairs_Å": {"Mo–Zn": 3.53, "Mo–Mo": 3.57, "Zn–Zn": 3.57}, "lowest_mixture_of_other_formulas": [{"formula": "MoNi9Zn2", "space_group": "P4/mmm", "share_of_atoms": 0.75, "formation_energy_eV_per_atom": -0.107, "structure_is_from": "Alexandria"}, {"formula": "MoNi3", "space_group": "Pmmn", "share_of_atoms": 0.25, "formation_energy_eV_per_atom": -0.054, "structure_is_from": "the Materials Project"}], "energy_above_that_mixture_meV_per_atom": -12}, "structure": {"cell": {"a": 3.568, "c": 7.065}, "sites": [["Mo", "1a", 0, 0, 0], ["Ni", "1c", 0.5, 0.5, 0], ["Ni", "1d", 0.5, 0.5, 0.5], ["Ni", "4i", 0, 0.5, 0.2486], ["Zn", "1b", 0, 0, 0.5]], "relaxed_in": "r²SCAN", "before_relaxation": {"source": "a calculated one from the Open Quantum Materials Database", "space_group": "P4/mmm", "cell": {"a": 3.6, "c": 7.161}, "sites": [["Mo", "1a", 0, 0, 0], ["Ni", "1c", 0.5, 0.5, 0], ["Ni", "1d", 0.5, 0.5, 0.5], ["Ni", "4i", 0, 0.5, 0.2477], ["Zn", "1b", 0, 0, 0.5]]}}, "notes_on_the_results": {"notes": ["The relaxed crystal is itself among the listed phases, one from OQMD.", "No lower state came from starting with parallel or opposed spins.", "Its electrons could fill whole bands, but these overlap the next by at least 1.15 eV."]}, "run_times": {"relaxation_and_ground_state": ["The learned potential PET-OMat, first guess at the structure, which DFT may not use (8 atoms): 13 s on 4 vCPUs (AMD EPYC).", "r²SCAN single point, 12 runs: from 7 s (8 atoms, 400 k-points, light settings) to 39 s (16 atoms, 192 k-points, spin-polarised, light settings) on 4 vCPUs (AMD EPYC), summing to 3.8 min.", "r²SCAN single point (16 atoms, 250 k-points, spin-polarised, light settings): 18 s on 16 vCPUs (AMD EPYC).", "r²SCAN relaxation (8 atoms, 432 k-points, 6 steps): 25 s on 4 vCPUs (AMD EPYC).", "r²SCAN single point with band energies (8 atoms, 486 k-points, bands at 234 k-points): 24 s on 4 vCPUs (AMD EPYC).", "Together these used 24 vCPU-minutes."]}}